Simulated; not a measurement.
{"formula": "PtF4", "space_group": "P2/c", "property": "band gap", "method": {"name": "HSE06, without phonons or spin–orbit coupling, but for the values that name the coupling", "program": "dft", "known_error": "We have no test on such crystals, and in our tests on nine compounds of Pd, Pt or Ir without moments, none an oxide, fluoride or chloride, HSE06 missed the measured gap by 0.3 eV on average, either way."}, "notes": ["If this gap lies between the filled and the empty d levels of Pt, excitations within that shell can absorb light far below it.", "HSE06's band edges were sought on its k-mesh, at points where the ground state's bands lie at or near their edges, and where its own levels pointed to a narrower gap. So a place that symmetry doesn't fix is usually taken from those bands, and is only rough.", "The change that spin–orbit coupling makes to the gap is from HSE06 made self-consistent with it.", "Coordinates of k are in the reciprocal axes of the conventional cell."], "values": {"band_gap_eV": 3.58, "gap_type": "indirect", "valence_top_at": "zone-boundary point k = (0.5, 0.5, 0)", "conduction_bottom_at": "near k = (0.3, 0, −0.12)", "least_direct_gap_eV": 3.74, "least_direct_gap_at": "zone-boundary point k = (0.5, 0.5, 0)", "band_gap_with_spin_orbit_eV": 3.63, "least_direct_gap_with_spin_orbit_eV": 3.78}, "structure": {"cell": {"a": 4.831, "b": 5.434, "c": 5.453, "beta": 111.54}, "sites": [["Pt", "2e", 0, 0.1338, 0.25], ["F", "4g", 0.2374, 0.1225, 0.0232], ["F", "4g", 0.2411, 0.3633, 0.491]], "relaxed_in": "r²SCAN+rVV10", "starting_structure": "a calculated one from the Open Quantum Materials Database"}, "ground_state": {"method": "r²SCAN+rVV10", "program": "dft", "energy_above_hull_meV_per_atom": 70, "band_gap_eV": 1.89, "band_gap_with_spin_orbit_eV": 1.92, "magnetic_order": "none"}, "notes_on_the_results": {"notes": ["The remaining notes are on the crystal's structure and ground state.", "The crystal lies 70 meV per atom above another structure of this formula, a measured one (COD 4030430) in space group Fdd2."]}, "run_times": {"this_property": ["HSE06 single point with band energies, 2 runs (10 atoms): 6 s (36 k-points, bands at 2 k-points) and 13 s (72 k-points, bands at 5 k-points) on 16 vCPUs (AMD EPYC).", "HSE06+SOC single point with band energies (10 atoms, 36 k-points, bands at 2 k-points): 55 s on 16 vCPUs (AMD EPYC).", "Together these used 20 vCPU-minutes."]}}